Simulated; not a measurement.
{"formula": "In5Ga4Sn2", "space_group": "C2/m", "property": "electric field gradients and quadrupole couplings", "method": {"name": "r²SCAN", "program": "dft", "known_error": "In our tests on 74 crystals, 83 quadrupole couplings of various elements lay typically 10% from the measured ones, and within 25% four times in five, though small ones can be far off."}, "notes": ["The gradients are for atoms at rest. Vzz is the tensor's principal value of largest size. A coupling is the size of eQVzz/h, for the isotope's tabulated quadrupole moment Q (Stone, IAEA, INDC(NDS)-0833, 2021). A site's number counts its element's sites in the structure's order.", "Spin–orbit coupling is left out, which can move the gradients at and beside In and Sn. In our tests it moved some heavy elements' by next to nothing, and Bi's in Bi₂Se₃ by over half.", "The remaining notes are on the crystal's structure and ground state.", "r²SCAN puts grey tin, the reference for Sn, about 0.1 eV per atom too far below white tin, the metal (against the real difference in Mehl et al., arXiv:2010.07168). So a metal's formation energy can be about 0.1 eV too high for each Sn atom, as our fit to measured intermetallics also finds, with a wide scatter. That changes its energy above the hull only where elemental Sn is a competing phase."], "caution": "Some of these results are doubtful; see the notes after them.", "structure": {"cell": {"a": 22.271, "b": 3.127, "c": 7.987, "beta": 101.64}, "sites": [["In", "2a", 0, 0, 0], ["In", "4i", 0.3578, 0, -0.0117], ["In", "4i", 0.3992, 0, 0.6443], ["Ga", "4i", 0.1271, 0, 0.6898], ["Ga", "4i", 0.4712, 0, 0.332], ["Sn", "4i", 0.2502, 0, 0.6737]], "relaxed_in": "r²SCAN", "starting_structure": "a calculated one from the Alexandria database"}, "values": {"sites": {"In1": {"Vzz_1e21_V_per_m2": 4.44, "asymmetry": 0.6, "isotope": "115In", "quadrupole_coupling_size_MHz": 82.8, "highest_NQR_line_MHz": 13.4}, "In2": {"Vzz_1e21_V_per_m2": 7.46, "asymmetry": 0.14, "isotope": "115In", "quadrupole_coupling_size_MHz": 139, "highest_NQR_line_MHz": 23.2}, "In3": {"Vzz_1e21_V_per_m2": 3.71, "asymmetry": 0.12, "isotope": "115In", "quadrupole_coupling_size_MHz": 69.2, "highest_NQR_line_MHz": 11.5}, "Ga1": {"Vzz_1e21_V_per_m2": -6.12, "asymmetry": 0.12, "Vzz_axis": "along a (towards a neighbouring Sn)", "isotope": "69Ga", "quadrupole_coupling_size_MHz": 25.3, "highest_NQR_line_MHz": 12.7}, "Ga2": {"Vzz_1e21_V_per_m2": -4.52, "asymmetry": 0.04, "Vzz_axis": "towards a neighbouring In", "isotope": "69Ga", "quadrupole_coupling_size_MHz": 18.7, "highest_NQR_line_MHz": 9.34}, "Sn": {"Vzz_1e21_V_per_m2": -5.74, "asymmetry": 0.33}}}, "ground_state": {"method": "r²SCAN", "program": "dft", "energy_above_hull_meV_per_atom": 93, "magnetic_order": "none"}, "notes_on_the_results": {"notes": ["By Löwdin's projections, Ga1's p orbital along the axis of Vzz holds 0.74 electrons, and the two across it 0.63 each on average; Ga2's p orbital along the axis of Vzz holds 0.68 electrons, and the two across it 0.60 each on average. These counts move charge from anions to cations, so they compare only between sites with like neighbours, and to about 0.03 electron. In our tests an imbalance of under 0.2 electron followed the gradient poorly.", "At In1, In2, In3 and Sn, a coarser mesh of k-points may change the gradient by up to a quarter, or by 0.04 × 10²¹ V/m² where it is small.", "The remaining notes are on the crystal's structure and ground state.", "The crystal's relaxation moved far from the starting structure."]}, "run_times": {"this_property": ["r²SCAN single point with electric field gradients, 2 runs (11 atoms): 15 s (400 k-points) and 26 s (784 k-points) on 16 vCPUs (AMD EPYC).", "r²SCAN single point (11 atoms, 400 k-points): 20 s on 16 vCPUs (AMD EPYC).", "Together these used 16 vCPU-minutes."]}}